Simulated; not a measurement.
{"formula": "La3AlVS7", "space_group": "P6_3", "property": "magnetic ground state among collinear orders", "method": {"name": "r²SCAN", "program": "dft", "known_error": "On insulators without a U in our tests, it told rightly whether a magnet has a net moment or is an antiferromagnet in 124 of 135, missed measured ordered moments by 0.4 μB on average, and gave an order to 9 of 22 that really have none."}, "notes": ["The moments are spins alone, and a site's is that within a sphere whose radius is about 0.4 of its atom's shortest bond."], "caution": "Some of these results are doubtful; see the notes after them.", "structure": {"cell": {"a": 10.169, "c": 6.151}, "sites": [["La", "6c", 0.1444, 0.3754, 0], ["Al", "2b", "1/3", "2/3", 0.4223], ["V", "2a", 0, 0, 0.3134], ["S", "2b", "1/3", "2/3", 0.7834], ["S", "6c", 0.0896, 0.2273, 0.5657], ["S", "6c", 0.1006, 0.5795, 0.2786]], "relaxed_in": "r²SCAN", "starting_structure": "a calculated one from the Materials Project"}, "values": {"magnetic_order": "antiferromagnetic", "kind_of_order_is_decided_in_this_method": true, "net_moment_μB_per_formula_unit": 0.0, "site_moments_μB": {"V": [2.22, -2.22]}, "list_of_orders": [{"order": "the ground state's order (spins opposed in all of the V–V pairs at 3.12 Å and none at 10.12 Å)", "energy_meV_per_magnetic_atom": -148}, {"order": "spins opposed in all of the V–V pairs at 3.12 Å and 2/3 at 10.12 Å", "energy_meV_per_magnetic_atom": -148}, {"order": "spins opposed in half of the V–V pairs at 3.12 Å and none at 10.12 Å", "energy_meV_per_magnetic_atom": -86}, {"order": "spins opposed in half of the V–V pairs at 3.12 Å and 2/3 at 10.12 Å", "energy_meV_per_magnetic_atom": -86}, {"order": "parallel spins", "energy_meV_per_magnetic_atom": 0}]}, "ground_state": {"method": "r²SCAN", "program": "dft", "energy_above_hull_meV_per_atom": 0}, "notes_on_the_results": {"notes": ["By their coarse meshes of k-points, the list's energies can be several meV off.", "Spins are opposed in all of the V–V pairs at 3.08 Å. The spins form alternating (001) layers, 3.1 Å apart.", "This is the lowest state found from seven collinear starts. The list's distances and energies, per V, are from rougher runs with fewer k-points, on the structure relaxed from parallel spins. With the two compared states relaxed and with the full k-points, this state lies 157 meV per V below parallel spins. The list leaves out further states, from +0.1 up.", "Without a U, the gap in r²SCAN of a compound with moments on an open d shell can be several times too narrow."]}}